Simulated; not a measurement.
{"material": "amorphous In₈₄Si₁₀Sn₆ oxide", "nominal_atomic_percent": {"In": 32.56, "O": 61.24, "Si": 3.88, "Sn": 2.33}, "how_its_cells_were_made": "The learned potential PET-MAD-S 1.6 cooled 6 melts of about 98 atoms (starting temperature 3100 to 3600 K) at 73 to 200 K/ps, with its pressure corrected to DFT's, to 45% of their starting temperature, and then to 300 K in a few ps. VASP, in r²SCAN+rVV10 without spin, then relaxed each glass's atoms and volume at 0 K. Springs kept the hot anions from pairing. So fast a quench leaves more disorder than a real glass has, and the composition may really crystallise or unmix.", "cell": "Number 3 of 6. One cell's values scatter about the glass's.", "atoms_in_the_cell": {"In": 32, "O": 60, "Si": 3, "Sn": 3}, "structure": {"method": "A learned potential's quench, last relaxed in r²SCAN+rVV10 by our DFT code.", "cubic_cell_side_angstrom": 10.819, "positions_angstrom": {"In": [[4.8, 4.28, 3.69], [7.25, 10.34, 8.57], [1.55, 7.31, 7.26], [3.0, 5.35, 1.4], [3.21, 1.21, 8.75], [0.29, 2.33, 6.34], [0.88, 3.32, 9.68], [1.14, 9.6, 4.99], [10.18, 8.42, 2.79], [3.97, 1.83, 1.16], [9.06, 8.2, 10.14], [0.1, 10.3, 8.32], [5.55, 3.21, 9.59], [9.04, 1.82, 10.78], [8.21, 2.47, 7.65], [3.79, 7.13, 4.23], [9.28, 7.5, 6.76], [7.67, 10.15, 1.86], [8.98, 5.16, 8.92], [10.03, 1.42, 3.12], [6.2, 5.7, 6.64], [1.07, 7.19, 10.41], [4.1, 9.35, 7.03], [2.35, 2.09, 3.81], [0.95, 0.23, 0.58], [6.23, 6.23, 0.87], [5.03, 9.78, 10.63], [8.53, 10.81, 5.39], [9.5, 5.31, 1.28], [5.58, 1.85, 5.96], [3.22, 4.07, 6.68], [8.47, 4.34, 4.71]], "O": [[0.41, 7.61, 4.34], [0.99, 1.67, 2.18], [8.12, 6.37, 10.62], [6.62, 3.25, 3.61], [7.08, 0.11, 3.78], [2.64, 7.37, 8.98], [0.27, 9.24, 10.16], [7.18, 0.77, 6.77], [3.02, 10.05, 0.64], [4.83, 6.05, 2.46], [5.22, 10.05, 8.58], [1.53, 5.11, 10.73], [5.07, 7.48, 7.42], [7.03, 3.65, 6.2], [8.45, 2.42, 1.9], [4.54, 5.51, 5.34], [1.42, 0.8, 5.18], [5.64, 10.01, 1.75], [2.32, 1.98, 10.57], [10.48, 6.75, 8.78], [10.01, 4.88, 3.23], [3.38, 3.48, 2.32], [7.26, 6.23, 4.68], [4.66, 4.88, 8.02], [9.3, 2.29, 4.86], [7.67, 1.36, 9.39], [5.71, 8.33, 4.28], [8.0, 8.13, 2.82], [8.89, 9.16, 8.25], [3.93, 0.93, 3.01], [10.27, 7.27, 1.06], [7.34, 3.91, 9.01], [2.53, 7.48, 1.11], [8.09, 8.65, 5.44], [5.95, 2.87, 1.02], [2.78, 8.35, 5.74], [5.25, 7.69, 10.54], [4.68, 2.34, 7.79], [2.31, 5.81, 3.43], [9.53, 0.14, 1.35], [3.98, 2.87, 5.1], [10.78, 1.21, 9.77], [9.83, 3.86, 10.62], [7.48, 9.53, 10.64], [1.82, 5.59, 6.32], [1.9, 2.81, 7.83], [7.5, 4.85, 1.83], [9.85, 5.63, 5.8], [9.87, 0.74, 7.01], [7.82, 6.4, 7.69], [10.02, 3.5, 7.89], [3.46, 8.95, 3.14], [4.82, 1.17, 10.24], [10.02, 10.23, 4.02], [1.19, 3.52, 4.87], [1.1, 9.51, 2.21], [2.31, 10.36, 7.98], [4.7, 10.75, 5.56], [4.69, 5.08, 10.61], [0.21, 8.79, 6.77]], "Si": [[7.09, 3.28, 2.06], [2.58, 8.96, 1.78], [7.27, 7.81, 4.29]], "Sn": [[4.45, 6.56, 9.1], [5.09, 10.24, 3.66], [0.67, 5.5, 4.56]]}}, "density": {"method": "The volume that VASP's r²SCAN+rVV10 gave after the learned potential's quench.", "known_error": "It was 4% from the measured density (root mean square) in 45 oxide glasses and dense films.", "g_per_cm3": 6.65}, "thermal_conductivity": {"method": "Calculated by the harmonic theory of Allen and Feldman, in r²SCAN+rVV10 without spin, by our plane-wave PAW DFT code. That relaxed the cell's atoms again at its volume, to 0.003 eV/Å, and found its force constants by perturbation theory, at 500 eV and Γ. They were interpolated to 4×4×4 wavevectors, with the long-ranged forces of the Born charges. A mode's diffusivity sums its couplings to the others by the heat flux, and we gave that sum's delta function a Gaussian's standard deviation of 1.1 meV, which is four spacings of the lower half of the modes. The modes have Bose–Einstein statistics, and the structure is frozen at every temperature. Anharmonicity, the long free paths of sound waves, any electrons' heat and a film's interfaces are left out.", "known_error": "It usually reads low, and it failed its check on films. For about 55 bulk oxide glasses at room temperature, it gave a median 0.8 of the measured value, and 0.65 to 1.1 for eight in ten. About a quarter of those were measured as diffusivities, which we multiplied by our own heat capacities. For 19 oxide and nitride films the median was 0.8 too, but that range was 0.5 to 1.6, and it predicted the changes between one laboratory's films no better than assuming none. In–Zn and In–Ga–Zn oxides read 0.45 to 0.75, and no oxide of Hf or Zr could be checked. Other temperatures are nearly unchecked, and the cold values can be much lower still, as Si₃N₄'s was at 100 K.", "at_300_k_w_per_m_k": 0.794, "along_x_y_and_z_at_300_k_w_per_m_k": [0.78, 0.768, 0.835], "by_temperature_w_per_m_k": {"100 K": 0.454, "150 K": 0.592, "200 K": 0.687, "250 K": 0.751, "300 K": 0.794, "400 K": 0.847, "500 K": 0.875, "600 K": 0.891}}, "dielectric_response": {"method": "Perturbation theory in r²SCAN+rVV10 by our DFT code, on a shifted 2×2×2 mesh, with the ions' part from the harmonic modes at Γ. One soft mode can dominate that part in a cell.", "known_error": "These weren't themselves checked against measurements. In 356 oxide cells both constants were a median 2% above those of a method in VASP, whose static constant erred by about 25% against measured oxides. That one was 1.6 to 1.8 times too high for five of nine films with much La or Zr, and only 0.4 to 0.6 of the four highest measured constants, those of Nb₂O₅, SrTa₂O₆, LaLuO₃ and a bismuth borate.", "electronic_dielectric_constant": 4.36, "static_dielectric_constant": 15.7, "mean_born_charges_e": {"In": 3.3, "O": -2.13, "Si": 3.28, "Sn": 4.01}}, "notes_on_the_results": {"remarks": ["1 of the 6 melts showed Bragg peaks at first, and ended amorphous only when cooled again, faster."]}, "run_times": ["r²SCAN+rVV10 relaxation, perturbation theory with a field and Allen–Feldman sums in our DFT code (98 atoms): 633 s on 16 vCPUs (AMD EPYC)."]}